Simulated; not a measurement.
{"material": "amorphous Hf₇₄Si₁₈Mg₈ oxide", "nominal_atomic_percent": {"Hf": 25.34, "Mg": 2.74, "O": 65.75, "Si": 6.16}, "how_its_cells_were_made": "The learned potential PET-MAD-S 1.6 cooled 6 melts of about 99 atoms (starting temperature 4100 to 4500 K) at 90 to 99 K/ps, with its pressure corrected to DFT's, to 45% of their starting temperature, and then to 300 K in a few ps. VASP, in r²SCAN+rVV10 without spin, then relaxed each glass's atoms and volume at 0 K. Springs kept the hot anions from pairing. So fast a quench leaves more disorder than a real glass has, and the composition may really crystallise or unmix.", "cell": "Number 5 of 6. One cell's values scatter about the glass's.", "atoms_in_the_cell": {"Hf": 25, "Mg": 3, "O": 65, "Si": 6}, "structure": {"method": "A learned potential's quench, last relaxed in r²SCAN+rVV10 by our DFT code.", "cubic_cell_side_angstrom": 10.782, "positions_angstrom": {"Hf": [[2.47, 5.72, 0.54], [7.45, 2.41, 0.54], [9.24, 1.38, 7.04], [5.99, 2.64, 3.4], [7.64, 10.4, 9.41], [1.82, 8.8, 7.62], [4.52, 5.5, 3.47], [9.19, 1.72, 3.99], [9.13, 7.04, 1.64], [0.21, 5.61, 9.05], [1.4, 6.61, 5.24], [10.66, 3.93, 1.61], [8.8, 4.72, 6.75], [4.62, 7.77, 5.6], [5.95, 5.55, 0.57], [2.16, 2.95, 3.75], [2.83, 1.64, 7.68], [7.71, 7.15, 4.92], [0.1, 2.22, 9.61], [6.07, 2.23, 8.0], [3.75, 2.3, 0.15], [0.92, 3.62, 6.56], [1.86, 0.26, 1.87], [6.11, 0.02, 5.66], [10.3, 9.18, 4.34]], "Mg": [[3.7, 5.02, 8.65], [2.15, 8.16, 2.77], [10.48, 8.5, 10.08]], "O": [[3.09, 10.52, 0.36], [8.94, 6.21, 8.2], [4.16, 6.19, 1.6], [2.52, 0.87, 3.79], [6.84, 4.05, 10.45], [2.81, 7.36, 6.66], [2.36, 2.21, 1.65], [4.35, 1.98, 9.07], [0.11, 2.56, 3.12], [6.75, 1.42, 9.7], [0.79, 8.7, 5.84], [3.13, 7.05, 4.09], [0.81, 4.2, 10.53], [4.03, 3.51, 3.52], [6.94, 5.76, 6.54], [6.13, 3.75, 5.09], [7.86, 2.97, 7.36], [3.44, 9.66, 2.7], [9.29, 10.77, 2.93], [2.01, 1.77, 9.72], [2.33, 3.8, 7.91], [8.74, 8.05, 3.45], [9.67, 8.98, 0.97], [3.61, 8.62, 9.27], [9.42, 0.83, 8.98], [9.77, 2.96, 5.69], [7.36, 1.4, 4.86], [7.9, 2.5, 2.59], [6.06, 4.6, 2.41], [0.83, 9.73, 2.97], [4.4, 5.58, 5.7], [1.56, 4.61, 4.81], [8.82, 8.83, 8.87], [2.53, 10.55, 7.38], [4.87, 1.27, 6.71], [5.15, 0.75, 3.86], [8.94, 5.59, 5.02], [1.3, 9.4, 9.62], [0.3, 5.59, 6.79], [10.21, 3.82, 8.32], [8.18, 0.27, 0.56], [6.14, 9.12, 9.65], [5.46, 2.12, 1.33], [7.36, 6.85, 0.93], [8.98, 8.14, 6.25], [5.29, 7.92, 7.45], [6.52, 8.89, 5.4], [9.47, 2.82, 0.31], [9.4, 5.2, 2.22], [0.45, 7.33, 3.67], [10.38, 6.62, 10.76], [5.11, 6.52, 9.68], [0.09, 0.54, 0.79], [9.75, 0.23, 5.43], [3.8, 4.28, 10.64], [2.29, 2.35, 5.72], [2.14, 6.16, 9.35], [4.1, 9.77, 5.26], [2.28, 7.92, 0.78], [7.32, 0.32, 7.41], [0.51, 1.74, 7.56], [5.24, 4.09, 7.66], [1.67, 4.81, 2.14], [5.88, 6.84, 4.11], [0.1, 7.7, 8.22]], "Si": [[9.53, 10.55, 1.34], [9.3, 7.75, 7.77], [5.68, 4.78, 6.25], [5.14, 8.02, 9.04], [3.78, 10.63, 3.92], [2.64, 9.11, 10.48]]}}, "density": {"method": "The volume that VASP's r²SCAN+rVV10 gave after the learned potential's quench.", "known_error": "It was 4% from the measured density (root mean square) in 45 oxide glasses and dense films.", "g_per_cm3": 7.61}, "thermal_conductivity": {"method": "Calculated by the harmonic theory of Allen and Feldman, in r²SCAN+rVV10 without spin, by our plane-wave PAW DFT code. That relaxed the cell's atoms again at its volume, to 0.003 eV/Å, and found its force constants by perturbation theory, at 500 eV and Γ. They were interpolated to 4×4×4 wavevectors, with the long-ranged forces of the Born charges. A mode's diffusivity sums its couplings to the others by the heat flux, and we gave that sum's delta function a Gaussian's standard deviation of 1.2 meV, which is four spacings of the lower half of the modes. The modes have Bose–Einstein statistics, and the structure is frozen at every temperature. Anharmonicity, the long free paths of sound waves, any electrons' heat and a film's interfaces are left out.", "known_error": "It usually reads low, and it failed its check on films. For about 55 bulk oxide glasses at room temperature, it gave a median 0.8 of the measured value, and 0.65 to 1.1 for eight in ten. About a quarter of those were measured as diffusivities, which we multiplied by our own heat capacities. For 19 oxide and nitride films the median was 0.8 too, but that range was 0.5 to 1.6, and it predicted the changes between one laboratory's films no better than assuming none. In–Zn and In–Ga–Zn oxides read 0.45 to 0.75, and no oxide of Hf or Zr could be checked. Other temperatures are nearly unchecked, and the cold values can be much lower still, as Si₃N₄'s was at 100 K.", "at_300_k_w_per_m_k": 0.736, "along_x_y_and_z_at_300_k_w_per_m_k": [0.754, 0.693, 0.761], "by_temperature_w_per_m_k": {"100 K": 0.363, "150 K": 0.501, "200 K": 0.605, "250 K": 0.681, "300 K": 0.736, "400 K": 0.806, "500 K": 0.847, "600 K": 0.871}}, "dielectric_response": {"method": "Perturbation theory in r²SCAN+rVV10 by our DFT code, on a shifted 2×2×2 mesh, with the ions' part from the harmonic modes at Γ. One soft mode can dominate that part in a cell.", "known_error": "These weren't themselves checked against measurements. In 356 oxide cells both constants were a median 2% above those of a method in VASP, whose static constant erred by about 25% against measured oxides. That one was 1.6 to 1.8 times too high for five of nine films with much La or Zr, and only 0.4 to 0.6 of the four highest measured constants, those of Nb₂O₅, SrTa₂O₆, LaLuO₃ and a bismuth borate.", "electronic_dielectric_constant": 3.77, "static_dielectric_constant": 14.2, "mean_born_charges_e": {"Hf": 4.83, "Mg": 2.13, "O": -2.28, "Si": 3.48}}, "run_times": ["r²SCAN+rVV10 relaxation, perturbation theory with a field and Allen–Feldman sums in our DFT code (99 atoms): 659 s on 16 vCPUs (AMD EPYC)."]}